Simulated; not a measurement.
{"property": "core-level binding energies and their shifts (XPS)", "surface": "bare Co(0001)", "species": "MoOCl4 (tetrachlorooxomolybdenum), after a reaction on the surface. It is split into Cl2MoO (bonded to the surface's Co) and 2 × Cl (bonded to the surface's Co). Within the adsorbate 2 Mo–Cl bonds opened.", "structure_from": "r²SCAN+rVV10 in our DFT code relaxed it, after a search with a learned potential. That search was for the whole adsorbate and met this product on the way, so other products may lie lower, and the barrier to it wasn't calculated. In that functional it lies at -4.87 eV from the clean slab and the free adsorbate.", "series": ["Core levels of the products of the adsorption of compounds of Mo on bare Co(0001), changing the ligands", "Core levels of the products of the adsorption of MoOCl4 on the close-packed faces of bare metals, changing the metal", "Core levels of the products of the adsorption of MoOCl4 on the metals, nitrides and oxides that meet in selective deposition, changing the surface"], "slab": "The slab was cut from the bulk crystal, with 4 atomic layers. The lowest 2 are held at the bulk's places. Here its cell has 64 Co, Mo, O and 4 Cl in all, on 0.84 nm², which makes 1.19 of the added species per nm².", "definition": "A binding energy is the energy that takes one electron out of that atom's core shell, with the other electrons relaxed and the nuclei held, as in the main line of an X-ray photoelectron spectrum (XPS). It counts from the Fermi level. For a shift from a gas, the clean face's work function is added. A shift is this line less the other, so that a positive one is a higher binding energy. Its initial-state part is the change in the depth of the shell's Kohn–Sham level without a hole, and its final-state part is the rest, which is negative where the hole is better screened. Satellites, multiplets and vibrations are left out.", "method": "Plane-wave PAW DFT in VASP 6.6.1, in r²SCAN, RPBE and PBEsol, all on that one structure, with a cutoff of 450 eV, real-space projectors, Gaussian smearing of 0.15 eV, a shifted 3×3 mesh, and the Coulomb kernel cut off across the vacuum. The PAW files are Co, Mo_sv, O and Cl_GW. Each energy is the difference of two self-consistent total energies, with and without the hole (ΔSCF). The hole is spherical and has no spin, and the rest of the core is frozen. The runs are spin-polarised, with a free moment. The electron goes to the Fermi level. Our own classical correction, for a charge and its mirror image with the calculated dipole, takes out the repulsion of the hole's periodic images. Charges are Bader's, from critic2, and count the hole's own. They're only a rough guide to a shift, since a hole makes its atom's basin swell, and the border between two atoms of one element moves easily. So a species' gain of Bader electrons overstates what the hole draws from the slab, most of all where its atom is bonded to the surface. A bond here is a distance within about 0.4 Å of the sum of two covalent radii.", "scale": "The calculation gives only differences, so each functional is made to match one measured line of each element, which no shift depends on: Mo 3d5/2 at 227.9 eV from the Fermi level in molybdenum (as given by the X-Ray Data Booklet); Cl 2p3/2 at 207.39 eV in HCl gas (as given by Beach, 1985); O 1s at 539.9 eV in H2O gas (as given by Ozaki et al., 2016); Co 2p3/2 at 778.06 eV from the Fermi level in CoTe₂ (as given by Shelke et al., 2025).", "known_errors": "Our lab check was on faces of metals, clean and with atoms or small molecules. r²SCAN missed 19 measured shifts of the substrate's own top atoms by 0.07 eV on average, or 20% of their mean size (RPBE by 0.06 eV and PBEsol by 0.06 eV), and by 0.1 at most, and had the right sign in 15 of the 15 of 0.2 eV or more. It missed 34 binding energies by 0.20 eV on average, or 0.05% (RPBE by 0.26 eV and PBEsol by 0.27 eV), and by 0.7 at most. In a change of those from one species or surface to another it missed by 0.29 eV, or 23% of the changes' mean size. That met our own marks. It had no case like this one, with such a species on this sort of substrate, so these values' errors may be larger. A transition metal's own line in a compound is less sure: r²SCAN missed 6 measured shifts of Ti, Cr, Fe and Co between gases by 0.45 eV on average, or 18% (HSE06 by 0.30 eV). The scale of Mo and Co is set in a metallic crystal, and carries over to other materials less well. On such scales r²SCAN's binding energies of gases were off from measurements by -0.1 to +0.1 eV for Sn, -1.2 to -0.3 eV for Ti, -1.1 to -0.3 eV for Cr, +0.3 to +0.4 eV for Fe and +0.2 to +0.9 eV for Co (at most 0.3%), and no other element was tested. A distance between such a line and another element's has that error too, and shifts between like compounds should be surer. On the molecules by which we chose the PAW files, r²SCAN's shifts differed on average from those of all-electron PySCF, whose whole core relaxes, by 0.17 eV for Mo (3%; 4 molecules; 0.04 eV in the final-state part alone), 0.09 eV for Cl (3%; 7 molecules; 0.03 eV in the final-state part alone), 0.03 eV for O (2%; 8 molecules; 0.05 eV in the final-state part alone) and 0.04 eV for Co (5%; 2 molecules; 0.17 eV in the final-state part alone). In tests on Al, Cu or Ru, a line moved by 0.02 eV on average and 0.07 at most with the holes twice as far apart, at the same coverage (6 holes, in PBEsol); by 0.01 eV on average and 0.02 at most with a finer k-mesh (6 holes, in PBEsol); by 0.04 eV on average and 0.14 at most with a cutoff of 600 eV and exact projectors (6 holes, in r²SCAN). At the top of a tall species the holes' distance moved one by 0.11 eV. No thicker slab of a metal was tested. No shift of a surface species from a free molecule was checked against measurements, and such a one also has the error of the face's vacuum level. The lines are for this coverage, and include the field of the species in the other cells. In three PBEsol tests outside metals, a quarter of the coverage moved a line by 0.14 to 0.37 eV, or 14 to 27% of the species' change to the vacuum level. A line also depends on its structure: bonds 0.02 Å shorter moved one molecule's Hf 4f by 0.22 eV.", "substrate": {"about": "Its own lines are of a hole in a supercell of 36 atoms of the bulk crystal, at the slab's calculated lattice. The scales' crystals have lattices of their own, so even a pure metal's line can differ a little from the one that sets its scale.", "binding_energy_eV": {"Co 2p3/2": {"r²SCAN": 778.42, "RPBE": 778.29, "PBEsol": 778.35}}, "clean_face's_work_function_eV": {"r²SCAN": 5.01, "RPBE": 4.78, "PBEsol": 5.1}, "work_function_with_the_species_in_r²SCAN_eV": 5.13}, "lines": [{"line": "Mo 3d5/2", "atom": "Mo1", "which_is": "Mo in Cl2MoO, bonded to O and 2 Cl, and to 2 Co of the surface", "atoms_like_it_with_itself": 1, "bond_lengths_ang": {"O": [1.81], "Cl": [2.27, 2.35], "surface Co": [2.22, 2.74]}, "height_over_the_clean_face's_outermost_heavy_atom_ang": 2.0, "doubt": "The atom has a moment, so its measured line is split by the hole's spin, and this is only about the mean of those parts.", "binding_energy_eV": {"r²SCAN": 228.84, "RPBE": 228.81, "PBEsol": 228.84}, "shifts": [{"from": "free MoOCl4's Mo bonded to O and 4 Cl", "eV": {"r²SCAN": -6.22, "RPBE": -5.97, "PBEsol": -5.59}, "initial-state_part_in_r²SCAN_eV": -2.63, "final-state_part_in_r²SCAN_eV": -3.59}], "in_r²SCAN": {"bader_charge_without_and_with_the_hole_e": [1.49, 1.07], "species'_gain_of_bader_electrons_with_the_hole": 1.23, "moment_without_and_with_the_hole_muB": [-0.46, -0.72], "correction_for_the_hole's_images_already_included_eV": 0.0}}, {"line": "Cl 2p3/2", "atom": "Cl2", "which_is": "Cl, bonded to 3 Co of the surface", "atoms_like_it_with_itself": 2, "bond_lengths_ang": {"surface Co": [2.32, 2.34, 2.35]}, "height_over_the_clean_face's_outermost_heavy_atom_ang": 1.9, "binding_energy_eV": {"r²SCAN": 198.59, "RPBE": 198.6, "PBEsol": 198.63}, "shifts": [{"from": "free MoOCl4's Cl bonded to Mo", "eV": {"r²SCAN": -2.19, "RPBE": -2.3, "PBEsol": -2.08}, "initial-state_part_in_r²SCAN_eV": 0.2, "final-state_part_in_r²SCAN_eV": -2.39}], "in_r²SCAN": {"bader_charge_without_and_with_the_hole_e": [-0.53, -0.04], "species'_gain_of_bader_electrons_with_the_hole": 0.6, "correction_for_the_hole's_images_already_included_eV": -0.01}}, {"line": "O 1s", "atom": "O3", "which_is": "O in Cl2MoO, bonded to Mo, and to 2 Co of the surface", "atoms_like_it_with_itself": 1, "bond_lengths_ang": {"Mo": [1.81], "surface Co": [2.03, 2.05]}, "height_over_the_clean_face's_outermost_heavy_atom_ang": 1.7, "binding_energy_eV": {"r²SCAN": 530.59, "RPBE": 530.69, "PBEsol": 530.91}, "shifts": [{"from": "free MoOCl4's O bonded to Mo", "eV": {"r²SCAN": -3.51, "RPBE": -3.45, "PBEsol": -3.11}, "initial-state_part_in_r²SCAN_eV": -0.83, "final-state_part_in_r²SCAN_eV": -2.68}], "in_r²SCAN": {"bader_charge_without_and_with_the_hole_e": [-0.98, -0.7], "species'_gain_of_bader_electrons_with_the_hole": 0.85, "correction_for_the_hole's_images_already_included_eV": 0.0}}, {"line": "Cl 2p3/2", "atom": "Cl4", "which_is": "Cl in Cl2MoO, bonded to Mo, and to Co of the surface", "atoms_like_it_with_itself": 1, "bond_lengths_ang": {"Mo": [2.35], "surface Co": [2.38]}, "height_over_the_clean_face's_outermost_heavy_atom_ang": 2.6, "binding_energy_eV": {"r²SCAN": 198.68, "RPBE": 198.72, "PBEsol": 198.76}, "shifts": [{"from": "free MoOCl4's Cl bonded to Mo", "eV": {"r²SCAN": -2.09, "RPBE": -2.18, "PBEsol": -1.94}, "initial-state_part_in_r²SCAN_eV": 0.27, "final-state_part_in_r²SCAN_eV": -2.36}], "in_r²SCAN": {"bader_charge_without_and_with_the_hole_e": [-0.52, -0.02], "species'_gain_of_bader_electrons_with_the_hole": 0.78, "correction_for_the_hole's_images_already_included_eV": -0.01}}, {"line": "Cl 2p3/2", "atom": "Cl5", "which_is": "Cl in Cl2MoO, bonded to Mo", "atoms_like_it_with_itself": 1, "bond_lengths_ang": {"Mo": [2.27]}, "height_over_the_clean_face's_outermost_heavy_atom_ang": 3.6, "binding_energy_eV": {"r²SCAN": 198.21, "RPBE": 198.24, "PBEsol": 198.28}, "shifts": [{"from": "free MoOCl4's Cl bonded to Mo", "eV": {"r²SCAN": -2.57, "RPBE": -2.66, "PBEsol": -2.43}, "initial-state_part_in_r²SCAN_eV": -0.46, "final-state_part_in_r²SCAN_eV": -2.11}], "in_r²SCAN": {"bader_charge_without_and_with_the_hole_e": [-0.51, 0.02], "species'_gain_of_bader_electrons_with_the_hole": 0.85, "correction_for_the_hole's_images_already_included_eV": -0.06}}, {"line": "Co 2p3/2", "atom": "Co6", "which_is": "surface Co bonded to 9 Co, and to Cl and Mo of the species", "atoms_like_it_with_itself": 1, "bond_lengths_ang": {"Co": "2.46 to 2.54", "species Cl": [2.38], "species Mo": [2.74]}, "height_over_the_clean_face's_outermost_heavy_atom_ang": 0.2, "doubt": "The atom has a moment, so its measured line is split by the hole's spin, and this is only about the mean of those parts.", "binding_energy_eV": {"r²SCAN": 778.35, "RPBE": 778.15, "PBEsol": 778.21}, "shifts": [{"from": "the substrate's own line", "eV": {"r²SCAN": -0.06, "RPBE": -0.14, "PBEsol": -0.14}, "initial-state_part_in_r²SCAN_eV": -0.07, "final-state_part_in_r²SCAN_eV": 0.01}], "in_r²SCAN": {"bader_charge_without_and_with_the_hole_e": [0.11, 0.0], "moment_without_and_with_the_hole_muB": [1.79, 0.44], "correction_for_the_hole's_images_already_included_eV": 0.0}}, {"line": "Co 2p3/2", "atom": "Co7", "which_is": "surface Co bonded to 9 Co, and to Cl of the species", "atoms_like_it_with_itself": 6, "bond_lengths_ang": {"Co": "2.41 to 2.55", "species Cl": [2.31]}, "height_over_the_clean_face's_outermost_heavy_atom_ang": 0.0, "doubt": "The atom has a moment, so its measured line is split by the hole's spin, and this is only about the mean of those parts.", "binding_energy_eV": {"r²SCAN": 778.28, "RPBE": 778.09, "PBEsol": 778.15}, "shifts": [{"from": "the substrate's own line", "eV": {"r²SCAN": -0.13, "RPBE": -0.2, "PBEsol": -0.21}, "initial-state_part_in_r²SCAN_eV": -0.15, "final-state_part_in_r²SCAN_eV": 0.02}], "in_r²SCAN": {"bader_charge_without_and_with_the_hole_e": [0.13, 0.01], "moment_without_and_with_the_hole_muB": [1.85, 0.51], "range_of_the_like_atoms'_initial-state_shifts_from_this_one_eV": [-0.02, 0.07], "correction_for_the_hole's_images_already_included_eV": 0.0}}, {"line": "Co 2p3/2", "atom": "Co8", "which_is": "surface Co bonded to 9 Co, and to O of the species", "atoms_like_it_with_itself": 2, "bond_lengths_ang": {"Co": "2.41 to 2.66", "species O": [2.05]}, "height_over_the_clean_face's_outermost_heavy_atom_ang": 0.0, "doubt": "The atom has a moment, so its measured line is split by the hole's spin, and this is only about the mean of those parts.", "binding_energy_eV": {"r²SCAN": 778.33, "RPBE": 778.14, "PBEsol": 778.19}, "shifts": [{"from": "the substrate's own line", "eV": {"r²SCAN": -0.09, "RPBE": -0.16, "PBEsol": -0.16}, "initial-state_part_in_r²SCAN_eV": -0.05, "final-state_part_in_r²SCAN_eV": -0.04}], "in_r²SCAN": {"bader_charge_without_and_with_the_hole_e": [0.12, 0.0], "moment_without_and_with_the_hole_muB": [1.81, 0.46], "correction_for_the_hole's_images_already_included_eV": 0.0}}, {"line": "Co 2p3/2", "atom": "Co9", "which_is": "surface Co bonded to 9 Co, and to Mo of the species", "atoms_like_it_with_itself": 1, "bond_lengths_ang": {"Co": "2.34 to 2.66", "species Mo": [2.22]}, "height_over_the_clean_face's_outermost_heavy_atom_ang": -0.1, "doubt": "The atom has a moment, so its measured line is split by the hole's spin, and this is only about the mean of those parts.", "binding_energy_eV": {"r²SCAN": 778.74, "RPBE": 778.62, "PBEsol": 778.66}, "shifts": [{"from": "the substrate's own line", "eV": {"r²SCAN": 0.32, "RPBE": 0.33, "PBEsol": 0.31}, "initial-state_part_in_r²SCAN_eV": 0.16, "final-state_part_in_r²SCAN_eV": 0.16}], "in_r²SCAN": {"bader_charge_without_and_with_the_hole_e": [-0.27, -0.31], "moment_without_and_with_the_hole_muB": [1.35, 0.26], "correction_for_the_hole's_images_already_included_eV": 0.0}}], "agreement_of_the_functionals": {"shifts_whose_sign_they_agree_on": 7, "shifts_whose_sign_they_disagree_on": 0, "other_shifts_within_0.1_eV_of_zero_in_one_or_more": 2, "their_mean_span": "0.22 eV, or 11% of the shifts' mean size"}, "clean_face's_top_atoms'_binding_energies_in_r²SCAN_eV": ["Co bonded to 9 Co, 0.0 Å deep: 778.28", "Co bonded to 12 Co, 1.9 Å deep: 778.47"], "structure": {"about": "In Å, with z along the outward normal. The atoms with lines are numbered, and the rest of the species and the slab's nearest atoms follow.", "cell_ang": [[9.853, 0.0, 0.0], [-4.927, 8.533, 0.0], [0.0, 0.0, 20.0]], "atoms": ["Mo1 0.00 0.00 0.00", "Cl2 -5.34 -2.29 -0.09", "O3 -0.35 -1.75 -0.27", "Cl4 2.18 0.66 0.58", "Cl5 -1.11 1.19 1.59", "Co6 2.00 0.55 -1.79", "Co7 -4.12 2.72 -1.93", "Co8 0.83 -1.65 -1.93", "Co9 -0.44 0.69 -2.06", "Cl -4.16 1.30 -0.11", "Co -1.64 -1.58 -1.82", "Co -5.36 -3.71 -1.92", "Co -5.38 0.56 -1.95", "Co 0.84 1.26 -3.93", "Co -4.09 -1.60 -1.94", "Co -1.70 1.27 -3.96", "Co -6.58 -1.59 -1.95", "Co -2.83 0.53 -1.90", "Co -1.65 2.72 -2.01", "Co -0.44 -0.86 -3.88", "Co 0.81 2.73 -2.01", "Co 2.03 -0.85 -3.86", "Co 0.80 -2.98 -3.94", "Co 2.02 -3.73 -2.04", "Co -5.36 4.80 -2.03", "Co -4.14 1.27 -3.87", "Co -5.36 3.40 -3.91", "Co -2.91 3.40 -3.92", "Co -6.61 2.71 -2.01", "Co 3.25 1.25 -3.87", "Co -0.44 3.41 -3.92", "Co 3.27 -2.99 -3.90", "Co -2.89 -0.86 -3.88", "Co -6.60 5.57 -3.90"]}, "run_times": ["the ground state of a slab in VASP, in PBEsol and then RPBE and then r²SCAN (70 atoms): 5,521 s on 16 vCPUs (AMD EPYC).", "a core hole of a slab in VASP, in PBEsol and then RPBE and then r²SCAN, 9 runs (70 atoms): 3,675 to 7,789 s each on 16 vCPUs (AMD EPYC, Intel Xeon)."]}